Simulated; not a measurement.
{"formula": "MgVO3", "space_group": "Pnma", "property": "altermagnetism and spin splitting", "method": {"name": "r²SCAN+U (U = 1 eV on V)", "program": "dft", "known_error": "Its classing of a given order agreed with a second analysis for all 137 antiferromagnets in our tests, and r²SCAN overstated the largest splitting by 40% in the one metal that we set against photoemission (Yang et al., arXiv:2405.12575)."}, "notes": ["The remaining notes are on the crystal's structure and ground state.", "r²SCAN+U can choose the wrong magnetic order, or give one to a crystal that really has none.", "A U can give moments to a compound with one d electron that really has none, as it does the metal SrVO₃, and VO₂, whose ions really pair."], "values": {"is_altermagnet": true, "largest_spin_moment_within_a_sphere_μB": 0.78, "wave_type": "d", "mean_splitting_in_the_top_1_eV_of_filled_states_eV": 0.012, "mean_splitting_in_the_bottom_1_eV_of_empty_states_eV": 0.008, "largest_splitting_in_those_filled_states_eV": 0.049, "is_clearly_below_other_sorts_of_order": true, "best_other_order_less_best_altermagnet_meV_per_magnetic_atom": 6.5}, "structure": {"cell": {"a": 5.155, "b": 7.388, "c": 5.002}, "sites": [["Mg", "4c", 0.0567, 0.25, 0.4918], ["V", "4a", 0, 0, 0], ["O", "4c", 0.4417, 0.25, 0.6224], ["O", "8d", 0.1979, 0.5642, 0.6754]], "relaxed_in": "r²SCAN+U (U = 1 eV on V)", "starting_structure": "a calculated one from the Alexandria database"}, "ground_state": {"method": "r²SCAN+U", "program": "dft", "energy_above_hull_meV_per_atom": 79, "magnetic_order": "antiferromagnetic"}, "notes_on_the_results": {"notes": ["In the calculated order, spins are parallel out to 3.59 Å, and opposed in all of the V–V pairs at 3.69 Å and in none at 5.00 Å. The real crystal's pattern can be another.", "It is an altermagnet, of d-wave type. No translation or inversion takes one spin's atoms to the other's, but a twofold screw rotation does. So the two spins' bands are split, with a sign that changes across two surfaces through Γ. Of the orders that were searched, the best that isn't an altermagnet lies 6.5 meV per V higher. That compares the best order of each sort on the structure and k-points of the search's rougher runs, and so leaves out what each gains by relaxing. An order that alternates from cell to cell is no altermagnet. For each of the 7 distinct ways to double the cell, the one that is most like this order was also run, with no atom moved from this order's own relaxed structure. The lowest of those, which alternates across the (010) planes, lies 7.5 meV per V higher. The energy that is given for the best other order counts the lowest of the doubled cells too.", "The splittings leave out spin–orbit coupling, and are between each band and the same band of the other spin at its k-point. A mean splitting is over a mesh of 1,009 k-points that is skewed to keep off the planes where symmetry allows no splitting. The largest splitting found in the top 1 eV of the filled states is 0.049 eV, between −0.29 and −0.24 eV from the valence top, at a point near k = (0.17, 0.25, 0). Bands are paired in order of energy, which understates a splitting where they cross. Here k is in the reciprocal axes of the conventional cell.", "The remaining notes are on the crystal's structure and ground state.", "The crystal lies 79 meV per atom above another structure of this formula, one from the Materials Project in space group Cmcm."]}, "run_times": {"this_property": ["r²SCAN+U single point with band energies (20 atoms, 192 k-points, bands at 504 k-points, spin-polarised): 43 s on 16 vCPUs (AMD EPYC).", "r²SCAN+U single point, 8 runs (spin-polarised): from 11 s (20 atoms, 128 k-points) to 39 s (40 atoms, 4×4×4 k-mesh) on 16 vCPUs (AMD EPYC), summing to 4.2 min.", "Together these used 79 vCPU-minutes."]}}